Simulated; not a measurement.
{"formula": "Li2ZrF6", "space_group": "P-31m", "property": "a first look at the phonon spectrum and its stability", "method": {"name": "harmonic phonons in a learned potential, starting from the crystal as relaxed in r²SCAN", "program": "the learned potential PET-OMAD", "settings": {"potential": "PET-OMAD"}, "run_in": "PET-OMAD", "by_quantity": ["standard entropy: PET-OMAD, harmonic, on a structure that the potential relaxed and DFT didn't, at 298 K", "heat capacity: PET-OMAD, harmonic, at constant volume, on a structure that the potential relaxed and DFT didn't, at 298 K", "highest phonon at Γ without LO–TO splitting: PET-OMAD, harmonic, on a structure that the potential relaxed and DFT didn't"], "in_general": "The potential, and not DFT, relaxes the crystal. Force constants come from moving each atom in a supercell. A potential has no electric fields or spins, so the LO–TO splitting is missing. In PET-MAD, 14 of 217 non-magnetic crystals known at room temperature have imaginary modes, and nine in ten of the stable ones' entropies lie within 8% of measured ones (CRC Handbook; Robie and Hemingway, 1995). The potential gives the forces, and no DFT is run. Our own scripts relax the crystal, and find the force constants and frequencies at the calculated wavevectors. phonopy interpolates, and the scripts sum over its modes."}, "notes": ["Dispersion: every mode's frequency in cm⁻¹ along three lines from Γ, in the reciprocal axes of the conventional cell, up to the wave that doubles the primitive cell. A point with * is interpolated."], "structure": {"cell": {"a": 4.951, "c": 4.642}, "sites": [["Li", "2c", "1/3", "2/3", 0], ["Zr", "1b", 0, 0, 0.5], ["F", "6k", 0.3304, 0, 0.2431]], "relaxed_in": "r²SCAN", "starting_structure": "a measured one from the Crystallography Open Database"}, "values": {"has_no_imaginary_phonon_by_a_learned_potential": true, "lowest_optical_phonon_at_Γ_(negative_if_imaginary)_by_a_learned_potential_in_cm⁻¹": 162, "highest_phonon_at_Γ_without_the_LO_shift_by_a_learned_potential_in_cm⁻¹": 566, "lowest_phonon_among_the_waves_that_double_the_cell_(negative_if_imaginary)_by_a_learned_potential_in_cm⁻¹": 82, "most_imaginary_phonon_(negative_or_0_if_there_is_none)_by_a_learned_potential_in_cm⁻¹": 0, "top_of_the_phonon_spectrum_by_a_learned_potential_in_cm⁻¹": 615, "mean_phonon_frequency_by_a_learned_potential_in_cm⁻¹": 284, "ratio_of_the_lowest_phonon_gap's_upper_edge_to_its_lower_(1_if_there_is_no_gap)_by_a_learned_potential": 1, "zero-point_energy_by_a_learned_potential_in_meV_per_atom": 52.8, "vibrational_entropy_at_298_K_by_a_learned_potential_in_J/(K·mol_of_atoms)": 22.8, "harmonic_heat_capacity_at_298_K_by_a_learned_potential_in_J/(K·mol_of_atoms)": 20.9}, "notes_on_the_results": {"notes": ["Harmonic phonons in the learned potential PET-OMAD, which learned PBEsol, from moving each atom in a supercell at least 13 Å across. The potential itself relaxed the crystal, to 11.04 Å³ per atom, and every value here is for that structure, which DFT didn't relax. The potential has no electric fields, so a polar insulator's LO–TO splitting is missing, and the top of its spectrum may be too low.", "Stability: no mode is imaginary at the wavevectors that were calculated, and the interpolation finds none between them, though it can miss a weak instability to a uniform strain.", "At Γ the optical modes are at 162 (×2), 163, 174 (×2), 193, 226 (×2), 238 (×2), 250, 251, 286, 292 (×2), 307, 366 (×2), 446 (×2), 469 (×2), 485 and 566 cm⁻¹. The whole spectrum's top is 615 cm⁻¹.", "On the zone's boundary, where a wave doubles the cell, the lowest mode at each point is 82 cm⁻¹ at L, 87 cm⁻¹ at M and 96 cm⁻¹ at A. The softest has 65% of its kinetic energy on Zr and 26% on F, and moves the atoms mostly perpendicular to c.", "The spectrum has no gap wider than 6 cm⁻¹.", "The mean frequency is 284 cm⁻¹. By element it is 325 for Li, 226 for Zr and 280 for F. At 298 K the root-mean-square displacement along one axis, averaged over all directions, is 0.132 Å for Li, 0.086 Å for Zr and 0.113 Å for F.", "The zero-point energy is 52.8 meV per atom, and the vibrational free energy, with it, is 21 meV per atom at 298 K, −77 at 600 K and −265 at 1000 K. At 298 K the entropy is 22.8 and the heat capacity at constant volume 20.9 J/(K·mol of atoms), which is 84% of 3R. These leave out anharmonicity, thermal expansion and any part of the electrons or spins.", "Along (ζ, 0, 0), ζ = 0: 0 (×3), 162 (×2), 163, 174 (×2), 193, 226 (×2), 238 (×2), 250, 251, 286, 292 (×2), 307, 366 (×2), 446 (×2), 469 (×2), 485, 566; ζ = 1/4*: 43, 57, 77, 146, 160, 165, 170, 186, 198, 206, 216, 225, 236, 259, 261, 284, 285, 310, 326, 373, 395, 436, 466, 477, 503, 537, 566; ζ = 1/2: 87, 103, 121, 132, 138, 161, 169, 183, 196, 198, 225, 230, 237, 244, 274, 282, 283, 298, 316, 365, 402, 438, 452, 503, 512, 578, 580.", "Along (ζ, ζ, 0), ζ = 0: as above; ζ = 1/3*: 112 (×2), 125, 126, 130 (×2), 173, 184, 213 (×2), 221 (×2), 252 (×2), 264, 274, 283 (×2), 340 (×2), 405, 435 (×2), 488, 560 (×2), 586; ζ = 1/2: 87, 103, 121, 132, 138, 161, 169, 183, 196, 198, 225, 230, 237, 244, 274, 282, 283, 298, 316, 365, 402, 438, 452, 503, 512, 578, 580.", "Along (0, 0, ζ), ζ = 0: as above; ζ = 1/4*: 70 (×2), 100, 145 (×2), 163 (×2), 200, 203, 221 (×2), 247, 253, 259 (×2), 268, 299 (×2), 367 (×2), 415, 433 (×2), 483 (×2), 522, 585; ζ = 1/2: 96 (×2), 125 (×2), 141 (×2), 147, 208, 213 (×2), 218, 235, 245, 251, 266 (×2), 298 (×2), 355 (×2), 433 (×2), 449, 483 (×2), 588, 604."]}, "run_times": {"this_calculation": ["The learned potential PET-OMAD, relaxation, and finite-displacement phonons in a supercell (216 atoms, 54 displacements): 31 s on 4 vCPUs (Intel Xeon).", "phonopy, phonon spectrum and thermal properties from given force constants (9 atoms): 2 s on 4 vCPUs (Intel Xeon).", "phonopy, phonon dispersion from given force constants (9 atoms): 1 s on 4 vCPUs (Intel Xeon).", "Together these used 2.3 vCPU-minutes."]}}